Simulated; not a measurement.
{"formula": "SrMgAmRuO6", "space_group": "Pc", "property": "refractive index and optical absorption", "method": {"name": "r²SCAN by independent particles, moved to HSE06's gap, without excitons, local fields, phonons or spin–orbit coupling", "program": "dft", "known_error": "In our test on PbTe, whose gap spin–orbit coupling nearly closes, this method falsely made it a solar cell of 28% efficiency."}, "notes": ["Spin–orbit coupling, which is left out, splits a partly filled f shell, and may change the gap and this spectrum markedly.", "The onsets share the error of HSE06's gap. We have no test on such magnets, and in our tests on four magnetic dioxides of actinides HSE06 missed the measured gap by 0.3 eV on average.", "The remaining notes are on the crystal's structure and ground state.", "Nearly all the compounds of Am from which the hull is built are copies of like elements' compounds, so a missing competing phase is likelier than usual.", "A partly filled 5f shell has several states in r²SCAN, and a calculation can end in one that is up to 0.1 eV per atom above the lowest, with another gap and another ranking of the magnetic orders. In our tests against measurement, r²SCAN bound trivalent americium too weakly, by about 0.8 eV for each Am atom, and tetravalent by 0.4. So it can make americium divalent where it really isn't.", "The ground state's moments on americium are the spins alone, without the orbital moments that spin–orbit coupling brings. In trivalent americium, the usual kind, the orbital moment cancels the spin, so americium may really have no moment.", "r²SCAN puts the filled 5f levels of americium too high and the empty ones too low, so the real gap may be much wider than r²SCAN's, as it was by 1.5 to 2 eV in our tests of three dioxides.", "The ground state's two gaps alone don't show whether spin–orbit coupling has inverted the bands.", "With spin–orbit coupling a gap in r²SCAN is usually too narrow, unless the bands are inverted, so it needn't be nearer the real one than the gap without.", "The magnetic orders were compared without spin–orbit coupling, which is strong on Ru, and can change which is lowest.", "r²SCAN can choose the wrong magnetic order, or give one to a crystal that really has none."], "caution": "Some of these results are doubtful; see the notes after them.", "structure": {"cell": {"a": 5.487, "b": 5.578, "c": 9.589, "beta": 125.08}, "sites": [["Sr", "2a", 0, 0.2168, 0], ["Mg", "2a", 0.2552, 0.2442, 0.7495], ["Am", "2a", 0.503, 0.2974, 0.4972], ["Ru", "2a", 0.757, 0.248, 0.2505], ["O", "2a", 0.0844, 0.2333, 0.4956], ["O", "2a", 0.4594, 0.2733, 0.0061], ["O", "2a", 0.4999, 0.0616, 0.2918], ["O", "2a", 0.5833, 0.4669, 0.7785], ["O", "2a", 0.8976, 0.0508, 0.7082], ["O", "2a", 1.0235, 0.449, 0.2279]], "relaxed_in": "r²SCAN", "starting_structure": "a guess, made by putting other elements into another crystal's structure, with its cell estimated from like compounds, by learned potentials and a fit to DFT's volumes"}, "values": {"refractive_index_at_long_wavelengths": 2.57, "electronic_permittivity": 6.58, "refractive_index_at_589_nm": 3.06, "refractive_index_at_589_nm_by_polarisation": {"along c": 2.87, "along b": 3.01, "perpendicular to the bc plane": 3.31}, "birefringence_at_long_wavelengths": 0.046, "birefringence_at_589_nm": 0.442, "abbe_number": null, "onset_of_direct_absorption_at_1_per_μm_eV": 1.58, "onset_above_band_gap_eV": 0.01, "onset_of_direct_absorption_at_10_per_μm_eV": 1.87, "direct_absorption_at_589_nm_per_μm": 26, "efficiency_of_an_ideal_solar_cell_0.5_μm_thick_by_direct_absorption_percent": 30.3}, "ground_state": {"method": "r²SCAN", "program": "dft", "energy_above_hull_meV_per_atom": 20, "magnetic_order": "ferrimagnetic", "kind_of_order_is_decided_in_this_method": false}, "notes_on_the_results": {"notes": ["Spin–orbit coupling takes much of r²SCAN's gap, so this spectrum, which lacks it, may be far from the real one.", "Every transition is moved up by 1.30 eV, which makes the least direct gap 1.58 eV, as in HSE06. That is also its band gap.", "The transition across r²SCAN's least direct gap, at Γ, is weak: its Kane energy 2|p|²/m is 0.03 eV, as a mean over polarisations. The first transition at that point whose mean Kane energy is 1 eV or more lies 2.34 eV higher.", "Some polarisation reaches 1 per μm at 1.58 eV, and at 1.66 eV all of them do, a spread of 0.08 eV. The first polarisation lies at 20° from a and the last along b, 90° apart.", "Up to 9 eV, the mean ε₂, smoothed by 0.1 eV, has peaks of 7.2 at 2.2 eV, 4.4 at 4.1 eV and 5.3 at 7.1 eV.", "Light of 589 nm lies above the direct gap, so the index there is the real part of a complex one, which we haven't tested and which can change fast with the wavelength. The mean index doesn't rise from 656 nm to 486, where it is 3.43 and 1.97, so it has no Abbe number.", "Sunlight (AM1.5G) offers 26.2 mA/cm² above the band gap of 1.58 eV, of which a film 500 nm thick on a mirror, with no reflection at its front, absorbs 25.7. With only the radiative loss of a perfect absorber with that gap, a film's efficiency would be 30.3%. That is as uncertain as the absorption near the edge.", "The shift exceeds the gap that it corrects, so the strength of the absorption near the edge is uncertain. Where that absorption is strong, the index is uncertain too, even at long wavelengths. In a magnet one shift for all transitions is crude, and those within an ion's own shell, which colour many such crystals, are missing. With Am, spin–orbit coupling could lower the edge by anything from almost nothing to about 1.2 eV, and no value from this spectrum is corrected for that. If p, d or f levels of Am form a band edge, spin–orbit coupling mixes them, which can brighten a weak or forbidden transition, though not one that parity forbids, and can shrink the spread between polarisations. r²SCAN misplaces the f levels of Am, so the transitions from or to them are unreliable.", "HSE06 can hold up moments and open a false gap in a compound of a 4d or 5d metal that is really a metal, as many ruthenates and molybdates are.", "The remaining notes are on the crystal's structure and ground state.", "The magnetic order is undecided, since the lowest states are too close to rank with confidence.", "The gap depends on the order: in r²SCAN and on the same k-points, another state, with opposed spins and no net moment, has a gap that is 0.25 eV wider."]}, "run_times": {"this_property": ["HSE06 single point with band energies, 2 runs (20 atoms, 36 k-points, bands at 6 k-points, spin-polarised): 6.8 to 9.1 min each on 16 vCPUs (Intel Xeon).", "PBEsol+U single point, 2 runs (20 atoms, 12 k-points, spin-polarised): 24 to 27 s each on 4 vCPUs (Intel Xeon).", "PBEsol+U search for the lowest filling of the orbitals (20 atoms, 12 k-points, spin-polarised, light settings): 2.9 min on 4 vCPUs (Intel Xeon).", "r²SCAN single point with independent-particle optics, 2 runs (20 atoms, 160 k-points, spin-polarised): 3.6 min (1 k-point for the optics, 67 empty bands) and 16 min (99 empty bands, k·p interpolation between the k-points) on 16 vCPUs (Intel Xeon).", "Together these used 9.8 vCPU-hours."]}}